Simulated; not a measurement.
{"formula": "HfCoIr", "space_group": "Imma", "property": "orbital make-up of the electronic states", "method": {"name": "r²SCAN, with Löwdin's projections of the states", "program": "our DFT code", "known_error": "In our tests on 61 crystals, our DFT code and VASP agreed within 0.05 eV on a centre and 1 point on a share nine times in ten, but another choice of orbitals often changes a share by 10 to 60% of itself, and typically moves a centre by 0.1 eV, or by 0.3 for an early metal's d and 0.7 for a metal's p."}, "notes": ["Our DFT code projects the states on free atoms' orbitals, made orthogonal by Löwdin's method, and our own script averages over energy, so counts and shares are approximate.", "A shell's centre is the mean energy of the middle 80% of its filled states, over all its element's atoms, and its marks are the means around their 10% and 90% points. Its count includes its share of the bonds, so a formally empty shell has one too.", "Energies are from the Fermi level, and states are counted down to −12 eV, or −17 for Hf 5d. A shell may have gaps between its marks, so its centre is a mean and needn't be a level. Weight in a distant band can pull a mark far out, and the centre too.", "Densities of states are of both spins, and are converged to about 5%, except beside narrow peaks and in dips. Those at the Fermi level are averaged over about 0.1 eV, so beside a steep edge they take in its tail.", "The rest of the states lies in shells that aren't named, such as most elements' outer s, or in no orbital, as between the atoms. Most metals' empty p shells aren't projected on, so their neighbours' counts and shares take in part of that weight.", "These states are calculated without spin–orbit coupling, which would split Hf 5d and Ir 5d.", "The remaining notes are on the crystal's structure and ground state.", "r²SCAN puts the magnetic metals Cr, Fe and Co too low in energy beside many of their compounds, so one that has been made can seem unstable, most of all where that element is among its competing phases.", "r²SCAN can give a metal moments that are too large, or that the real one lacks, and can choose the wrong order."], "structure": {"cell": {"a": 4.863, "b": 5.328, "c": 7.065}, "sites": [["Hf", "4e", 0, 0.25, 0.6181], ["Co", "4c", 0.25, 0.25, 0.25], ["Ir", "4a", 0, 0, 0]], "relaxed_in": "r²SCAN", "starting_structure": "a calculated one from the Alexandria database"}, "values": {"filled_shells": {"Hf 5d": {"electrons_per_atom": 3.1, "centre_eV": -2.99, "lower_mark_eV": -5.7, "upper_mark_eV": -0.6}, "Co 3d": {"electrons_per_atom": 7.7, "centre_eV": -2.79, "lower_mark_eV": -4.9, "upper_mark_eV": -0.8}, "Ir 5d": {"electrons_per_atom": 7.9, "centre_eV": -3.7, "lower_mark_eV": -5.7, "upper_mark_eV": -1.2}}, "states_at_the_fermi_level_per_eV_per_atom": 0.47, "mean_states_per_eV_per_atom_in_ranges_from_the_fermi_level": {"−1.5 to 0 eV": 0.82, "−0.3 to 0 eV": 0.57, "0 to 0.3 eV": 0.67, "0 to 1.5 eV": 0.97}, "shares_at_the_fermi_level_percent": {"Co 3d": 35, "Hf 5d": 32, "Ir 5d": 17, "the rest": 16}, "states_at_the_fermi_level_per_eV_per_atom_of_its_element": {"Hf 5d": 0.45, "Co 3d": 0.49, "Ir 5d": 0.24}}, "ground_state": {"method": "r²SCAN", "program": "our DFT code", "energy_above_hull_meV_per_atom": 89, "magnetic_order": "ferromagnetic"}, "notes_on_the_results": {"notes": ["Within 1.5 eV of the Fermi level the density of states, per eV and atom and averaged over about 0.1 eV, is highest (1.23) at +0.80 eV. Within 1.5 eV of the Fermi level it is lowest (0.47) at the Fermi level."]}, "run_times": {"this_property": ["Our DFT code, r²SCAN single point with density of states (6 atoms, 9×9×9 k-mesh, 16×16×16 k-mesh for the density of states, spin-polarised): 97 s on 16 vCPUs (Intel Xeon)."]}}